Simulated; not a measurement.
{"formula": "C2H3CuN4", "space_group": "P2_1/c", "property": "spin–orbit splittings at the band edges", "method": {"name": "r²SCAN with spin–orbit coupling", "program": "dft", "known_error": "In our tests on 11 semiconductors with no atom heavier than tellurium, r²SCAN's split-off energies were typically 5% under the measured ones (in Carrier and Wei, arXiv:cond-mat/0403409), while its gaps are usually too narrow, and its spin splittings have had only one test against measurement (Sakano et al., arXiv:1205.3005)."}, "notes": ["The bands, and so the gap, were made self-consistent with spin–orbit coupling, with no atom moved.", "The crystal has an inversion, which with time reversal keeps every level twofold, so no band's spins are split.", "Coordinates of k are in the reciprocal axes of the conventional cell.", "The remaining notes are on the crystal's structure and ground state.", "The gap in r²SCAN+rVV10 is typically 20 to 30% too narrow, by our tests."], "values": {"r²SCAN_gap_without_the_coupling_eV": 2.58, "r²SCAN_gap_with_the_coupling_eV": 2.56, "valence_top_at": "Γ", "conduction_bottom_at": "near k = (0, 0.25, 0)", "valence_spin_splitting_meV": 0, "valence_spin_splitting_coefficient_α_eV_Å": 0, "conduction_spin_splitting_meV": 0, "conduction_spin_splitting_coefficient_α_eV_Å": 0}, "structure": {"cell": {"a": 8.082, "b": 10.222, "c": 10.409, "beta": 120.83}, "sites": [["Cu", "4e", 0.1552, 0.1155, 0.1604], ["Cu", "4e", 0.295, 0.6176, 0.4881], ["C", "4e", 0.1158, 0.2435, 0.3994], ["C", "4e", 0.2256, 0.1255, 0.804], ["C", "4e", 0.2728, 0.6157, 0.8669], ["C", "4e", 0.3637, 0.7462, 0.2648], ["N", "4e", 0.0478, 0.132, 0.4298], ["N", "4e", 0.1563, 0.2484, 0.7887], ["N", "4e", 0.1555, 0.1466, 0.9779], ["N", "4e", 0.2278, 0.0605, 0.9151], ["N", "4e", 0.2611, 0.5553, 0.7507], ["N", "4e", 0.3213, 0.6455, 0.683], ["N", "4e", 0.334, 0.7414, 0.8809], ["N", "4e", 0.4166, 0.631, 0.2287], ["H", "4e", 0.0214, 0.6514, 0.0141], ["H", "4e", 0.0369, 0.5789, 0.1639], ["H", "4e", 0.2378, 0.5682, 0.9427], ["H", "4e", 0.273, 0.0844, 0.7327], ["H", "4e", 0.4801, 0.6437, 0.1671], ["H", "4e", 0.5002, 0.5741, 0.3194]], "relaxed_in": "r²SCAN+rVV10", "starting_structure": "a measured one from the Crystallography Open Database"}, "ground_state": {"method": "r²SCAN+rVV10", "program": "dft", "energy_above_hull_meV_per_atom": 148, "magnetic_order": "none"}, "notes_on_the_results": {"notes": ["Without the coupling, neither edge is a threefold level that lies clear of the other bands, so no split-off energy is given.", "The remaining notes are on the crystal's structure and ground state.", "Its volume ends 9% smaller than in the measured structure from which it began. The calculation leaves out thermal and zero-point expansion."]}, "run_times": {"this_property": ["r²SCAN single point, 2 runs (80 atoms): 7 s (16 k-points) and 21 s (60 k-points) on 16 vCPUs (AMD EPYC).", "r²SCAN single point with band energies, 3 runs (80 atoms, 16 k-points): from 10 s (bands at 9 k-points) to 32 s (bands at 63 k-points) on 16 vCPUs (AMD EPYC), summing to 54 s.", "r²SCAN+SOC single point with band energies (80 atoms, 16 k-points, with a search for the band edges over many further k-points): 2.1 min on 16 vCPUs (Intel Xeon).", "Together these used 55 vCPU-minutes."]}}